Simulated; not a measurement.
{"formula": "Ta2NiIr", "space_group": "I4/mmm", "property": "orbital make-up of the electronic states", "method": {"name": "r²SCAN, with Löwdin's projections of the states", "program": "our DFT code", "known_error": "In our tests on 61 crystals, our DFT code and VASP agreed within 0.05 eV on a centre and 1 point on a share nine times in ten, but another choice of orbitals often changes a share by 10 to 60% of itself, and typically moves a centre by 0.1 eV, or by 0.3 for an early metal's d and 0.7 for a metal's p."}, "notes": ["Our DFT code projects the states on free atoms' orbitals, made orthogonal by Löwdin's method, and our own script averages over energy, so counts and shares are approximate.", "A shell's centre is the mean energy of the middle 80% of its filled states, over all its element's atoms, and its marks are the means around their 10% and 90% points. Its count includes its share of the bonds, so a formally empty shell has one too.", "Energies are from the Fermi level, and states are counted down to −12 eV, or −17 for Ta 5d. A shell may have gaps between its marks, so its centre is a mean and needn't be a level. Weight in a distant band can pull a mark far out, and the centre too.", "Densities of states are of both spins, and are converged to about 5%, except beside narrow peaks and in dips. Those at the Fermi level are averaged over about 0.1 eV, so beside a steep edge they take in its tail.", "The rest of the states lies in shells that aren't named, such as most elements' outer s, or in no orbital, as between the atoms. Most metals' empty p shells aren't projected on, so their neighbours' counts and shares take in part of that weight.", "These states are calculated without spin–orbit coupling, which would split Ir 5d and Ta 5d."], "values": {"filled_shells": {"Ta 5d": {"electrons_per_atom": 4.0, "centre_eV": -2.83, "lower_mark_eV": -5.5, "upper_mark_eV": -0.5}, "Ni 3d": {"electrons_per_atom": 8.8, "centre_eV": -2.22, "lower_mark_eV": -3.9, "upper_mark_eV": -1.2}, "Ir 5d": {"electrons_per_atom": 7.9, "centre_eV": -3.74, "lower_mark_eV": -5.4, "upper_mark_eV": -1.5}}, "states_at_the_fermi_level_per_eV_per_atom": 0.63, "mean_states_per_eV_per_atom_in_ranges_from_the_fermi_level": {"−1.5 to 0 eV": 0.91, "−0.3 to 0 eV": 0.65, "0 to 0.3 eV": 0.67, "0 to 1.5 eV": 0.68}, "shares_at_the_fermi_level_percent": {"Ta 5d": 61, "Ir 5d": 14, "Ni 3d": 12, "the rest": 12}, "states_at_the_fermi_level_per_eV_per_atom_of_its_element": {"Ta 5d": 0.78, "Ni 3d": 0.32, "Ir 5d": 0.36}}, "structure": {"cell": {"a": 3.943, "c": 7.708}, "sites": [["Ta", "4d", 0, 0.5, 0.25], ["Ni", "2a", 0, 0, 0], ["Ir", "2b", 0, 0, 0.5]], "relaxed_in": "r²SCAN", "starting_structure": "a calculated one from the Alexandria database"}, "ground_state": {"method": "r²SCAN", "program": "our DFT code", "energy_above_hull_meV_per_atom": 104, "magnetic_order": "none"}, "notes_on_the_results": {"notes": ["Within 1.5 eV of the Fermi level the density of states, per eV and atom and averaged over about 0.1 eV, is highest (1.30) at the lower end of that range. Within 1.5 eV of the Fermi level it is lowest (0.56) at +0.40 eV."]}, "run_times": {"this_property": ["Our DFT code, r²SCAN single point with density of states (4 atoms, 10×10×10 k-mesh, 19×19×19 k-mesh for the density of states): 46 s on 4 vCPUs (Intel Xeon)."]}}